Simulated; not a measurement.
{"formula": "ThSe", "space_group": "Fm-3m", "property": "band gap", "method": {"name": "HSE06, without phonons or spin–orbit coupling", "program": "dft", "known_error": "In our tests HSE06 closed several narrow gaps, of up to 0.3 eV, and an optical one of 0.75 eV. A zero can also be false where the real crystal has a lower symmetry."}, "notes": ["The calculation keeps the crystal's symmetry, so it could miss a gap that needs orbitals or charges to order, or atoms to pair.", "The remaining notes are on the crystal's structure and ground state.", "A real form can lie above another if it is made at high pressure or temperature. DFT can also misrank two forms, as r²SCAN puts rutile above anatase, and hcp Co above bcc."], "values": {"band_gap_eV": 0.0, "band_gap_with_spin_orbit_eV": null}, "measured": ["Measured: band gap 0 eV (a metal, no gap)."], "structure": {"cell": {"a": 5.922}, "sites": [["Th", "4a", 0, 0, 0], ["Se", "4b", 0.5, 0.5, 0.5]], "relaxed_in": "r²SCAN+rVV10", "starting_structure": "a measured one from the Crystallography Open Database"}, "ground_state": {"method": "r²SCAN+rVV10", "program": "dft", "energy_above_hull_meV_per_atom": 7, "band_gap_eV": 0.0, "band_gap_with_spin_orbit_eV": 0.0, "magnetic_order": "none"}, "notes_on_the_results": {"notes": ["HSE06 with spin–orbit coupling wasn't run, since so plain a metal would have no gap with it either.", "The remaining notes are on the crystal's structure and ground state.", "The crystal lies 7 meV per atom above another structure of this formula, one from our own calculations in space group P4/nmm."]}, "run_times": {"this_property": ["HSE06 single point with band energies (2 atoms, 7×7×7 k-mesh, bands at 2 k-points): 18 s on 16 vCPUs (AMD EPYC)."]}}